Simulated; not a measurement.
{"material": "amorphous ScTaO₄ on monolayer MoS₂", "family": "amorphous insulators on monolayer channels", "design": {"channel": "MoS2", "host": "Ta", "guest": "Sc", "share": 0.5, "nitrogen": 0}, "what": "one periodic stack of amorphous ScTaO₄ and monolayer MoS₂, with two interfaces", "formula": "Mo12Sc19Ta19H8O80S24", "method": "A stack is periodic, with one perfect trigonal prismatic sheet of 12 formula units between the two faces of a film of the insulator. The film was melted and quenched alone by the learned potential PET-MAD, with every mass set to 25 u, and four hydrogens on each face, which extra anions balance (two H₂O in an oxide). Restraints kept it within 21 Å, the anions apart, and each hydrogen on an anion near its face. That potential, with D3's dispersion, laid the sheet on the film and set the stack's height. Then r²SCAN+rVV10 relaxed its atoms for up to about eight steps at Γ, and r²SCAN at one other k-point lined up the sheet and the film's middle by the potentials at their atoms. The insulator's edges are medians over 6 cells of the glass alone, which PET-MAD quenched and r²SCAN relaxed. They are from PBE0 with 1/ε∞ of exact exchange, in one snapshot of PET-MAD's zero-point and 300 K vibrations. The sheet is cut from the 2H crystal, as r²SCAN+rVV10 relaxes that. Its edges are the free sheet's in HSE06, each moved as spin–orbit coupling moves r²SCAN's. The code is our DFT code, but for the crystal, the spin–orbit shifts and the glass's ε∞, which are VASP's.", "check_against_measurements": {"summary": "This method failed its check, against 20 barriers for holes by photoemission on MoS₂ and WS₂ of one or more layers. A change of insulator was 1.31 eV off (root mean square), where 0.5 was allowed and predicting no change gives 1.28. The values were 1.0 eV off, and the worst, one each of TiO₂ and ZnO, 2.5 eV. Three changes of channel on silica were 0.95 eV off, against 0.57. Six conduction edges by internal photoemission were from 0.4 eV too low to 1.4 eV too high. These figures are from before hydrogen was tethered to the anions in the melt. The channel's gap, which the barrier for electrons subtracts, is unchecked, as are the density, the permittivity and the bonds.", "properties": {}}, "caveats": ["The barriers rest on the dipoles of the film's faces, which the potential and the assumed amount of hydrogen set, and the standard errors leave that out. The potential feels no long-range field, and nothing keeps a film unpolarised. So a stack's barriers are for the film's middle, between faces whose own can differ by 2 eV. An insulator that is grown on a sheet may meet it quite differently, and its screening of the sheet's gap isn't included.", "A stack has a gap if r²SCAN gives it over 0.3 eV at its one k-point. The others are averaged in, and the mean is unsound if they are the majority.", "By our own rule, a cell is partly crystallised if its cations' strongest Bragg peak is over half a perfect crystal's. Glassy ones have 0.15 to 0.4 of it, and some lie between.", "The hybrid's gaps of these glasses can miss those of real films by about 2 eV either way. Silica's is 9.9 eV against a measured 8.9 (Afanas'ev and Stesmans, 2000).", "The quick quench leaves defects in some films, such as molecules of water, or silicon with under four anions."], "this_stack": {"electron_barrier_ev": 1.664, "hole_barrier_ev": 2.0, "r2scan_gap_at_one_k_point_ev": 2.135}, "mean_of_all_stacks": {"electron_barrier_ev": 1.672, "hole_barrier_ev": 1.987, "percent_with_a_gap": 100.0}, "partly_crystallised": false, "strongest_bragg_peak_of_the_cations": 0.263, "closest_pair_across_without_hydrogen": {"atoms": "S–O", "angstrom": 2.96}, "hydrogens_on_no_anion": 0, "quench_ps": 14.7, "structure_from_learned_potential": {"lattice_angstrom": [[11.0, 0.0, 0.0], [-5.5, 9.526, 0.0], [0.0, 0.0, 26.059]], "sites_fractional": [["Mo", 0.1814, 0.6879, 0.0669], ["S", 0.8489, 0.3562, 0.0073], ["S", 0.8487, 0.3557, 0.1267], ["Mo", 0.3476, 0.0212, 0.0667], ["S", 0.015, 0.6883, 0.0075], ["S", 0.0152, 0.688, 0.1268], ["Mo", 0.1816, 0.1885, 0.0671], ["S", 0.8491, 0.8557, 0.0083], ["S", 0.848, 0.855, 0.1271], ["Mo", 0.3474, 0.5206, 0.0669], ["S", 0.0151, 0.1885, 0.0076], ["S", 0.0151, 0.1892, 0.1269], ["Mo", 0.5132, 0.8536, 0.0665], ["S", 0.1813, 0.5213, 0.0072], ["S", 0.1815, 0.5217, 0.1265], ["Mo", 0.5139, 0.355, 0.0668], ["S", 0.1812, 0.0217, 0.0075], ["S", 0.1821, 0.0223, 0.1268], ["Mo", 0.6814, 0.6875, 0.0672], ["S", 0.3472, 0.3544, 0.0073], ["S", 0.3478, 0.3553, 0.1266], ["Mo", 0.8492, 0.0222, 0.0675], ["S", 0.5147, 0.6865, 0.0072], ["S", 0.5142, 0.6881, 0.1265], ["Mo", 0.6811, 0.1906, 0.0667], ["S", 0.3473, 0.8544, 0.007], ["S", 0.3481, 0.855, 0.1264], ["Mo", 0.8482, 0.5215, 0.0671], ["S", 0.5137, 0.1886, 0.007], ["S", 0.5133, 0.1886, 0.126], ["Mo", 0.0155, 0.8549, 0.0674], ["S", 0.6817, 0.5215, 0.0075], ["S", 0.6811, 0.521, 0.1267], ["Mo", 0.0149, 0.3553, 0.067], ["S", 0.6824, 0.0234, 0.0083], ["S", 0.6797, 0.0222, 0.1253], ["O", 0.1834, 0.6589, 0.467], ["Sc", 0.2877, 0.3651, 0.6786], ["O", 0.5307, 0.7937, 0.6356], ["O", 0.8513, 0.7696, 0.5106], ["Ta", 0.0631, 0.4994, 0.5059], ["O", 0.6563, 0.3089, 0.6397], ["O", 0.0166, 0.5828, 0.5627], ["O", 0.2899, 0.9877, 0.7784], ["O", 0.9588, 0.3772, 0.3145], ["Ta", 0.6783, 0.6018, 0.5163], ["O", 0.9328, 0.7868, 0.3197], ["O", 0.9359, 0.4963, 0.6738], ["Sc", 0.8273, 0.3836, 0.7526], ["O", 0.0089, 0.1366, 0.5898], ["O", 0.4529, 0.2047, 0.5528], ["Sc", 0.5206, 0.3694, 0.6014], ["O", 0.8159, 0.5606, 0.3884], ["O", 0.8758, 0.4076, 0.4778], ["Sc", 0.9321, 0.1919, 0.3688], ["O", 0.3212, 0.8997, 0.5493], ["O", 0.1922, 0.0634, 0.2892], ["O", 0.6095, 0.1687, 0.4603], ["O", 0.5761, 0.8789, 0.9046], ["O", 0.0907, 0.3492, 0.6637], ["Ta", 0.833, 0.4411, 0.613], ["O", 0.4176, 0.9921, 0.3622], ["Sc", 0.7944, 0.0017, 0.747], ["O", 0.9704, 0.1397, 0.7895], ["Ta", 0.7548, 0.6185, 0.3322], ["O", 0.491, 0.5917, 0.8581], ["O", 0.7256, 0.4787, 0.5589], ["O", 0.0325, 0.9632, 0.8473], ["O", 0.2285, 0.3873, 0.7546], ["O", 0.8006, 0.7783, 0.8928], ["O", 0.4934, 0.7711, 0.5425], ["O", 0.7361, 0.0095, 0.2321], ["O", 0.5635, 0.5708, 0.5738], ["O", 0.2914, 0.1967, 0.7079], ["O", 0.6763, 0.7409, 0.3003], ["O", 0.4082, 0.3034, 0.805], ["O", 0.0344, 0.8878, 0.5942], ["Sc", 0.1452, 0.79, 0.5838], ["O", 0.6769, 0.2088, 0.2346], ["Ta", 0.9441, 0.9568, 0.5456], ["O", 0.4553, 0.8965, 0.4482], ["O", 0.555, 0.6386, 0.4764], ["Ta", 0.4428, 0.454, 0.4275], ["O", 0.701, 0.8694, 0.8093], ["Ta", 0.044, 0.3298, 0.8016], ["O", 0.5115, 0.4409, 0.6761], ["O", 0.3723, 0.2885, 0.3914], ["Sc", 0.9092, 0.8488, 0.6626], ["O", 0.0764, 0.3832, 0.403], ["O", 0.2801, 0.5207, 0.3126], ["O", 0.0646, 0.8506, 0.7077], ["O", 0.7971, 0.9934, 0.5218], ["Sc", 0.4009, 0.6013, 0.594], ["Sc", 0.1449, 0.5531, 0.6905], ["O", 0.8255, 0.2118, 0.7109], ["O", 0.1734, 0.6893, 0.3629], ["O", 0.7955, 0.1195, 0.4245], ["Sc", 0.6138, 0.1142, 0.6866], ["O", 0.0731, 0.1285, 0.3854], ["O", 0.8945, 0.0098, 0.3191], ["Sc", 0.3971, 0.7034, 0.4746], ["Sc", 0.4864, 0.7481, 0.7111], ["O", 0.0199, 0.3041, 0.5074], ["Ta", 0.6708, 0.5856, 0.7111], ["O", 0.7309, 0.7843, 0.7134], ["Ta", 0.6979, 0.9277, 0.2972], ["O", 0.4885, 0.8009, 0.2768], ["Ta", 0.2404, 0.867, 0.7128], ["O", 0.6155, 0.058, 0.544], ["O", 0.7239, 0.1063, 0.3271], ["O", 0.717, 0.0659, 0.6311], ["O", 0.7936, 0.6274, 0.6549], ["O", 0.0462, 0.4699, 0.7562], ["O", 0.2426, 0.5229, 0.5387], ["O", 0.3955, 0.0327, 0.6869], ["O", 0.6061, 0.4488, 0.4652], ["O", 0.881, 0.3089, 0.5925], ["Sc", 0.7221, 0.38, 0.4291], ["O", 0.0964, 0.082, 0.5049], ["Sc", 0.18, 0.293, 0.5405], ["O", 0.2914, 0.7341, 0.7373], ["Ta", 0.6458, 0.9153, 0.5803], ["Sc", 0.2649, 0.8613, 0.41], ["O", 0.6543, 0.2546, 0.369], ["O", 0.2038, 0.4056, 0.848], ["O", 0.197, 0.7483, 0.6505], ["Sc", 0.4724, 0.663, 0.3391], ["O", 0.3194, 0.0387, 0.4619], ["Ta", 0.9242, 0.1865, 0.6461], ["O", 0.3205, 0.3619, 0.6009], ["Ta", 0.641, 0.7763, 0.8684], ["Sc", 0.2196, 0.1395, 0.4375], ["O", 0.8744, 0.3185, 0.8195], ["Ta", 0.0501, 0.9773, 0.3387], ["Ta", 0.4513, 0.0642, 0.5142], ["O", 0.93, 0.0426, 0.6854], ["O", 0.5956, 0.2334, 0.7456], ["O", 0.5712, 0.5539, 0.367], ["O", 0.3671, 0.5764, 0.4099], ["Ta", 0.1295, 0.507, 0.3485], ["Ta", 0.5908, 0.0506, 0.3922], ["O", 0.3095, 0.3388, 0.4797], ["O", 0.5937, 0.8748, 0.367], ["O", 0.3322, 0.5701, 0.6681], ["Sc", 0.7996, 0.1794, 0.4968], ["O", 0.7896, 0.8674, 0.6008], ["O", 0.7506, 0.5212, 0.7573], ["O", 0.1296, 0.9349, 0.3947], ["Ta", 0.4008, 0.1696, 0.7534], ["O", 0.5962, 0.9518, 0.7276], ["O", 0.4972, 0.5853, 0.7558], ["O", 0.7347, 0.4849, 0.2864], ["Sc", 0.7517, 0.309, 0.2993], ["Ta", 0.3709, 0.4523, 0.8064], ["H", 0.4277, 0.8404, 0.2786], ["H", 0.6479, 0.2427, 0.2058], ["H", 0.7144, 0.0867, 0.2254], ["H", 0.2888, 0.1275, 0.2978], ["H", 0.015, 0.027, 0.8264], ["H", 0.6002, 0.9383, 0.9348], ["H", 0.8956, 0.8434, 0.8775], ["H", 0.0987, 0.9478, 0.8282]]}, "structure_after_r2scan": {"lattice_angstrom": [[11.0, 0.0, 0.0], [-5.5, 9.526, 0.0], [0.0, 0.0, 26.059]], "sites_fractional": [["Mo", 0.1644, 0.7283, 0.0707], ["S", 0.8322, 0.3961, 0.0104], ["S", 0.8311, 0.3959, 0.1301], ["Mo", 0.3314, 0.0615, 0.0707], ["S", 0.9983, 0.729, 0.0105], ["S", 0.9977, 0.7285, 0.1306], ["Mo", 0.1646, 0.2282, 0.0711], ["S", 0.831, 0.8953, 0.0111], ["S", 0.8321, 0.8955, 0.1309], ["Mo", 0.3306, 0.5608, 0.0717], ["S", 0.9984, 0.2284, 0.011], ["S", 0.9974, 0.2283, 0.1311], ["Mo", 0.4972, 0.8942, 0.0706], ["S", 0.1651, 0.5614, 0.0111], ["S", 0.1634, 0.5616, 0.1311], ["Mo", 0.4977, 0.3954, 0.071], ["S", 0.1649, 0.0621, 0.0109], ["S", 0.1647, 0.0612, 0.1308], ["Mo", 0.6648, 0.7285, 0.0712], ["S", 0.3308, 0.3952, 0.0113], ["S", 0.3311, 0.3943, 0.1314], ["Mo", 0.8315, 0.0618, 0.0709], ["S", 0.4961, 0.7251, 0.0121], ["S", 0.4983, 0.7289, 0.1313], ["Mo", 0.6647, 0.2295, 0.07], ["S", 0.3311, 0.8946, 0.0106], ["S", 0.3312, 0.8947, 0.1307], ["Mo", 0.8314, 0.5624, 0.0704], ["S", 0.4972, 0.2291, 0.0107], ["S", 0.4985, 0.2286, 0.1305], ["Mo", 0.9981, 0.8952, 0.0706], ["S", 0.6637, 0.5619, 0.0109], ["S", 0.6653, 0.5619, 0.1309], ["Mo", 0.9978, 0.395, 0.0708], ["S", 0.6647, 0.0619, 0.0109], ["S", 0.6636, 0.0623, 0.1294], ["O", 0.1974, 0.6599, 0.4627], ["Sc", 0.2882, 0.354, 0.6768], ["O", 0.5372, 0.7725, 0.6346], ["O", 0.851, 0.7599, 0.5077], ["Ta", 0.0736, 0.473, 0.4919], ["O", 0.6683, 0.2997, 0.6342], ["O", 0.021, 0.5573, 0.5527], ["O", 0.2894, 0.9772, 0.7748], ["O", 0.9856, 0.3685, 0.3283], ["Ta", 0.6788, 0.5918, 0.5134], ["O", 0.944, 0.7795, 0.3246], ["O", 0.9568, 0.503, 0.6567], ["Sc", 0.8107, 0.3582, 0.7583], ["O", 0.0176, 0.1188, 0.5907], ["O", 0.4565, 0.1978, 0.5532], ["Sc", 0.5348, 0.3666, 0.6021], ["O", 0.818, 0.5556, 0.3954], ["O", 0.8705, 0.3809, 0.4805], ["Sc", 0.9383, 0.1799, 0.3713], ["O", 0.3201, 0.8891, 0.548], ["O", 0.2041, 0.0467, 0.2896], ["O", 0.6106, 0.1544, 0.4605], ["O", 0.5872, 0.8685, 0.9118], ["O", 0.0893, 0.3335, 0.6617], ["Ta", 0.8458, 0.4213, 0.6008], ["O", 0.4285, 0.9927, 0.362], ["Sc", 0.7884, 0.9863, 0.7456], ["O", 0.9715, 0.1316, 0.7857], ["Ta", 0.7668, 0.6114, 0.336], ["O", 0.4878, 0.5879, 0.8557], ["O", 0.7318, 0.4722, 0.5546], ["O", 0.0313, 0.9441, 0.8391], ["O", 0.2285, 0.3892, 0.7524], ["O", 0.8026, 0.7666, 0.8895], ["O", 0.4944, 0.7589, 0.5414], ["O", 0.7492, 0.0095, 0.2329], ["O", 0.5678, 0.5628, 0.5713], ["O", 0.2777, 0.1811, 0.7072], ["O", 0.6938, 0.7354, 0.3019], ["O", 0.4057, 0.2956, 0.8014], ["O", 0.0315, 0.8606, 0.5924], ["Sc", 0.1412, 0.7599, 0.5793], ["O", 0.7061, 0.2168, 0.2381], ["Ta", 0.9496, 0.9415, 0.5465], ["O", 0.4673, 0.8865, 0.4448], ["O", 0.5544, 0.6267, 0.4718], ["Ta", 0.444, 0.4387, 0.4257], ["O", 0.6943, 0.8681, 0.8109], ["Ta", 0.0426, 0.3194, 0.7986], ["O", 0.5109, 0.4214, 0.6775], ["O", 0.3835, 0.2739, 0.3911], ["Sc", 0.9068, 0.8299, 0.6627], ["O", 0.083, 0.3993, 0.4209], ["O", 0.2895, 0.5078, 0.3115], ["O", 0.0659, 0.831, 0.7053], ["O", 0.8007, 0.98, 0.5234], ["Sc", 0.3997, 0.5866, 0.5913], ["Sc", 0.1427, 0.5389, 0.6884], ["O", 0.8237, 0.2, 0.7083], ["O", 0.1975, 0.6879, 0.3577], ["O", 0.7997, 0.1035, 0.4261], ["Sc", 0.6144, 0.1078, 0.6825], ["O", 0.0884, 0.1292, 0.3851], ["O", 0.9051, 0.0022, 0.3208], ["Sc", 0.4018, 0.6939, 0.4734], ["Sc", 0.4816, 0.734, 0.7094], ["O", 0.022, 0.2801, 0.5084], ["Ta", 0.6682, 0.573, 0.7129], ["O", 0.7355, 0.7744, 0.717], ["Ta", 0.7099, 0.9206, 0.2967], ["O", 0.5064, 0.7834, 0.2709], ["Ta", 0.2439, 0.8556, 0.7088], ["O", 0.6136, 0.0414, 0.5446], ["O", 0.74, 0.1001, 0.3284], ["O", 0.7164, 0.046, 0.6309], ["O", 0.7837, 0.6156, 0.6558], ["O", 0.027, 0.4485, 0.7513], ["O", 0.2491, 0.5096, 0.531], ["O", 0.396, 0.0285, 0.6838], ["O", 0.5986, 0.431, 0.4651], ["O", 0.8784, 0.2751, 0.587], ["Sc", 0.7227, 0.3653, 0.4324], ["O", 0.1033, 0.065, 0.5054], ["Sc", 0.1835, 0.2744, 0.5408], ["O", 0.2864, 0.7197, 0.7359], ["Ta", 0.6492, 0.8989, 0.5802], ["Sc", 0.2763, 0.8546, 0.4102], ["O", 0.6724, 0.249, 0.3704], ["O", 0.1988, 0.3901, 0.8461], ["O", 0.213, 0.7427, 0.6461], ["Sc", 0.484, 0.6521, 0.3344], ["O", 0.3288, 0.0278, 0.4611], ["Ta", 0.924, 0.1685, 0.6457], ["O", 0.3274, 0.3575, 0.5996], ["Ta", 0.6421, 0.7692, 0.8687], ["Sc", 0.227, 0.1272, 0.4383], ["O", 0.8729, 0.3031, 0.8216], ["Ta", 0.0625, 0.9726, 0.3394], ["Ta", 0.4544, 0.055, 0.516], ["O", 0.9276, 0.026, 0.6851], ["O", 0.5927, 0.2184, 0.744], ["O", 0.5756, 0.5437, 0.3664], ["O", 0.3581, 0.5595, 0.4049], ["Ta", 0.1651, 0.509, 0.3588], ["Ta", 0.5988, 0.0413, 0.3923], ["O", 0.3076, 0.326, 0.4768], ["O", 0.5964, 0.8645, 0.363], ["O", 0.3294, 0.5578, 0.6657], ["Sc", 0.8012, 0.1634, 0.4994], ["O", 0.7936, 0.8524, 0.6009], ["O", 0.7502, 0.5079, 0.758], ["O", 0.1381, 0.9287, 0.3956], ["Ta", 0.3957, 0.1578, 0.7498], ["O", 0.5925, 0.9392, 0.7239], ["O", 0.4963, 0.5751, 0.7536], ["O", 0.7585, 0.4815, 0.2909], ["Sc", 0.7809, 0.3096, 0.3042], ["Ta", 0.3685, 0.4437, 0.8053], ["H", 0.4406, 0.8154, 0.2649], ["H", 0.6783, 0.2561, 0.2106], ["H", 0.7302, 0.0893, 0.2273], ["H", 0.3013, 0.0776, 0.2975], ["H", 0.0202, 0.0144, 0.8199], ["H", 0.6182, 0.962, 0.9248], ["H", 0.8952, 0.8271, 0.8723], ["H", 0.0984, 0.9291, 0.8203]]}, "definitions": "The barrier for holes is the channel's valence edge less the insulator's, and that for electrons is the insulator's conduction edge less the channel's. By our own rule, the glass's valence edge passes over one filled level for every 20 anions, which in oxides usually puts it 0.2 to 0.7 eV under the highest, and with nitrogen can put it further. Its conduction edge passes over up to as many empty levels that are spread over fewer than ten atoms.", "run_times": ["r²SCAN and HSE06 on the channel in our DFT code, 2 runs (3 to 12 atoms): 8 to 30 s each on 16 vCPUs (AMD EPYC, Intel Xeon).", "melt, quench and vibrations of the glass with PET-MAD, 6 runs (102 atoms): 1,487 to 1,581 s each on 4 vCPUs (AMD EPYC).", "r²SCAN relaxation of the glass in our DFT code, 6 runs (102 atoms): 207 to 460 s each on 16 vCPUs (AMD EPYC).", "levels of the glass in our DFT code, once with HSE06 and twice with dielectric-dependent PBE0, 6 runs (102 atoms): 228 to 411 s each on 16 vCPUs (AMD EPYC).", "melt and quench of the film with PET-MAD, 16 runs (126 atoms): 1,460 to 3,200 s each on 4 vCPUs (AMD EPYC).", "relaxation of the sheet on the film with PET-MAD and D3, 16 runs (162 atoms): 313 to 910 s each on 4 vCPUs (AMD EPYC).", "r²SCAN+rVV10 relaxation of the stack in our DFT code, 15 runs (162 atoms): 59 to 222 s each on 16 vCPUs (AMD EPYC, Intel Xeon).", "r²SCAN+rVV10 relaxation of the stack in our DFT code, with no result as it stopped with an error, 2 runs: 212 to 232 s each on 16 vCPUs (Intel Xeon)."]}